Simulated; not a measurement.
{"formula": "PdRh2Te6", "space_group": "P-31m", "property": "optical response and colour of a metal", "method": {"name": "r²SCAN+rVV10", "program": "dft", "known_error": "In our tests on 21 metals, its reflectance near 633 nm missed the measured one by 4 percentage points in the median, but by 19 to 28 in copper, TiN and AuAl₂, and in an earlier test by 38 in VN."}, "notes": ["The spectrum is that of independent particles, without local fields or spin–orbit coupling. The free electrons' damping isn't calculated, but taken as 0.1 eV. The transitions between bands are smeared by 0.1 eV, and their lifetimes, which would smooth peaks and dips, are left out.", "A reflectance is a flat surface's at normal incidence, and the colour is that of its mirror reflection in daylight. They and ε are means over polarisations. The film is free-standing and has that mean ε, and the sunlight is AM1.5G. The sphere is far smaller than the wavelength, and a value for a range is a mean over photon energy.", "Local fields would change ε most for light polarised perpendicular to its layers.", "The lowest plasmon is taken as the first energy at which ε₁ rises through zero with an ε₂ under 2, or under 5 if that zero is sharp. The strongest peak of energy loss can lie far higher. Over 8 eV ε₁ often grazes zero, so the plasmon can be many eV wide, and another zero could have counted. Its energy hasn't been tested against measurement."], "structure": {"cell": {"a": 6.895, "c": 5.283}, "sites": [["Pd", "1a", 0, 0, 0], ["Rh", "2c", "1/3", "2/3", 0], ["Te", "6k", 0.3404, 0, 0.2558]], "relaxed_in": "r²SCAN+rVV10", "starting_structure": "a calculated one from the Alexandria database"}, "values": {"unscreened_plasma_energy_of_free_electrons_eV": 4.78, "least_unscreened_plasma_energy_over_polarisations_eV": 4.02, "polarisation_of_plasmon_and_onset": "across c", "lowest_plasmon_eV": 18.81, "interband_onset_eV": null, "reflectance_percent": {"450 nm": 59, "550 nm": 59, "633 nm": 61, "650 nm": 60}, "permittivity_at_633_nm": {"ε1": -3.9, "ε2": 24}, "interband_ε2": {"0.5 eV": 39, "0.75 eV": 39, "1 eV": 29, "1.25 eV": 23, "1.5 eV": 25, "2 eV": 23, "3 eV": 12, "5 eV": 4.4}, "plasmonic_quality_−ε1/ε2_at_633_nm": 0.16, "colour_CIELAB": {"L*": 81, "a*": 1, "b*": 0, "C*": 1}, "sunlight_absorbed_by_an_opaque_piece_percent": 39, "daylight_through_a_10_nm_film_percent": 21, "width_of_hyperbolic_range_eV": 0.0, "absorption_of_a_small_sphere_in_water_um2_per_um3": {"400 to 700 nm": 15, "700 to 1350 nm": 5.1}, "mean_interband_ε2_from_800_to_2500_nm": 30}, "ground_state": {"method": "r²SCAN+rVV10", "program": "dft", "energy_above_hull_meV_per_atom": 9, "magnetic_order": "none"}, "notes_on_the_results": {"notes": ["The free electrons' plasma energy is 4.78 eV (5.1 across c and 4.0 along c). The plasmon is given for light polarised across c, where the crystal conducts best. That polarisation's ε₁ first rises through zero at 5.09 eV, but with an ε₂ of 3.5 that is too damped to count as a plasmon. With such a loss a zero counts only if its width is under a fifth of its energy, and this one's width is 1.98 eV. The lowest zero that is sharp, or has little loss, is the plasmon at 18.81 eV.", "Up to 8 eV, the mean ε₂ of the transitions between bands has a local peak of 5.9 at 7.0 eV. For light polarised across c, the ε₂ of the transitions between bands is already over 1 at 0.3 eV, the lowest energy that is looked at, so no onset is given. A clear window, in which it stays under 1 just above the plasmon, is looked for only where the plasmon lies under 5 eV.", "At 633 nm, by axis, ε is −8.1 + 24i across c and 4.4 + 25i along c. Depending on the polarisation, it reflects 64% across c and 55% along c, a contrast of 9 points.", "Between 0.5 and 5 eV, a small sphere of it in water absorbs with its most prominent peak at 4.76 eV, where its cross-section for each volume is 91 μm² per μm³ and ε is −1.5 + 3.7i for the polarisation that absorbs most. The sphere's plasmon needs ε₁ near −3.5 and a small ε₂.", "From 5.09 eV to 6.55 eV, ε₁ is negative for one polarisation and positive for another, and that is the widest of several such stretches. But to count as hyperbolic it has to be larger in size than ε₂ in both, and no such range is 0.05 eV wide. Within that stretch it comes nearest at 5.90 eV, where ε is 1.1 + 4.0i across c and −1.1 + 4.2i along c."]}, "run_times": {"this_property": ["r²SCAN+rVV10 single point with independent-particle optics (9 atoms, 324 k-points, 151 bands, k·p interpolation between the k-points): 2.1 min on 4 vCPUs (AMD EPYC)."]}}